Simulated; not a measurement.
{"formula": "Tb7RhBr12", "space_group": "R-3", "property": "lattice thermal conductivity", "of": {"temperature_K": 300}, "method": {"name": "harmonic phonons by finite displacements in r²SCAN+rVV10", "program": "Our DFT code for the forces and phonopy 4.13 for the interpolation, with our own scripts for the force constants and sums", "known_error": "In our tests of r²SCAN, 11 of 136 crystals with a measured structure had an imaginary mode, and in 7 crystals whose lowest mode was at 20i to 73i cm⁻¹, VASP's lay within 9 cm⁻¹ of it."}, "notes": ["Our tests of these vibrations against measurement had no crystal with a partly filled 4f shell in the core.", "The remaining notes are on the crystal's structure and ground state.", "Tb is calculated as trivalent, with its 4f electrons held in the core, so their moment and levels are left out. Its PAW file is pslibrary's, regenerated with an added f projector that was set by agreement with VASP."], "caution": "Some of these results are doubtful; see the notes after them.", "structure": {"cell": {"a": 14.581, "c": 10.064}, "sites": [["Tb", "3a", 0, 0, 0], ["Tb", "18f", 0.0455, 0.1673, 0.3505], ["Rh", "3b", 0, 0, 0.5], ["Br", "18f", 0.0187, 0.5877, 0.1612], ["Br", "18f", 0.0495, 0.1798, 0.8434]], "relaxed_in": "r²SCAN+rVV10", "starting_structure": "a calculated one from the Materials Project"}, "values": {"conductivity_W_per_m_K": null}, "ground_state": {"method": "r²SCAN+rVV10", "program": "our DFT code", "energy_above_hull_meV_per_atom": 7, "magnetic_order_without_4f_moments": "none"}, "notes_on_the_results": {"notes": ["No conductivity was calculated, since the Boltzmann equation needs every phonon to be real.", "With so small a gap the electrons are smeared by 0.15 eV, as a metal's are, which can put some of them across it.", "There are imaginary modes at 2 of the 4 wavevectors that were calculated. The lowest calculated mode is 33i cm⁻¹ at Γ. It has 58% of its kinetic energy on Tb and 41% on Br. Tb moves furthest. So the crystal would distort at 0 K, unless zero-point motion prevents it. Heat can make such a structure stable, which harmonic phonons can't show.", "The remaining notes are on the crystal's structure and ground state.", "In r²SCAN+rVV10, a gap as narrow as this crystal's is often half the real one, or less."]}, "run_times": {"this_property": ["Our DFT code, r²SCAN+rVV10 single point, 97 runs: from 19 s (20 atoms, 4×4×4 k-mesh) to 3.8 min (40 atoms, 32 k-points) on 16 vCPUs, summing to 1.9 h.", "phonopy, phonon spectrum and thermal properties from given force constants (20 atoms): 2 s on 4 vCPUs (Intel Xeon).", "phonopy, phonon density of states from given force constants (20 atoms): 2 s on 4 vCPUs (Intel Xeon).", "Together these used 30 vCPU-hours."]}}